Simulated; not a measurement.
{"formula": "Cu5Ga", "space_group": "R32", "property": "Bader charges", "method": {"name": "r²SCAN, with Bader's analysis of the density", "program": "our DFT code", "known_error": "In our tests on over 100 crystals, our DFT code's and VASP's mean charges of an element differed by 0.01 e in the median, and by about 0.3 e at most, in perchlorates, where our DFT code's match a calculation with all the electrons."}, "notes": ["A Bader charge is not an oxidation state: in a salt it's usually smaller, and in an alloy it also counts how the atoms share the space.", "Our own script averages the atoms' charges, and gives any maximum of the density on a bond between two like atoms of a non-metal or metalloid to those atoms.", "Electrons between the atoms, as in an electride, count as an atom's unless the density has a maximum there."], "structure": {"cell": {"a": 4.431, "c": 12.585}, "sites": [["Cu", "6c", 0, 0, 0.1665], ["Cu", "9d", 0.6675, 0, 0], ["Ga", "3b", 0, 0, 0.5]], "relaxed_in": "r²SCAN", "starting_structure": "a calculated one, made by putting other elements into a structure from the Materials Project or the Crystallography Open Database and relaxing it with the learned potential PET-OMat"}, "values": {"mean_charges_e": {"Cu": -0.05, "Ga": 0.25}, "mean_basin_volumes_Å3": {"Cu": 11.8, "Ga": 12.6}}, "ground_state": {"method": "r²SCAN", "program": "our DFT code", "energy_above_hull_meV_per_atom": 0, "magnetic_order": "none"}, "run_times": {"this_property": ["Our DFT code, r²SCAN single point with Bader charges (6 atoms, 11×11×11 k-mesh): 25 s on 4 vCPUs (AMD EPYC)."]}}